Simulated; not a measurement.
{"formula": "Ba4Sn2Bi5", "space_group": "P2/m", "property": "Mössbauer parameters", "of": {"nucleus": "119Sn"}, "method": {"name": "r²SCAN+rVV10", "program": "dft", "known_error": "In our tests its isomer shifts missed 27 measured ones by 0.12 mm/s on average, and its splittings were typically a quarter off, and too large for tin(II)."}, "notes": ["The parameters are for atoms at rest. Velocities are for the γ ray of 23.87 keV. The splitting has the sign of eQVzz, for the excited level's tabulated quadrupole moment Q of −132 mb (Stone, IAEA, INDC(NDS)-0833, 2021).", "The isomer shift is against CaSnO₃ or SnO₂, from the density at the nucleus by a straight line that is fitted to the measured shifts of 27 sites. How well it ranks similar crystals hasn't been tested.", "Spin–orbit coupling is left out, which can move the gradients at and beside Sn and Bi. In our tests it moved some heavy elements' by next to nothing, and Bi's in Bi₂Se₃ by over half."], "structure": {"cell": {"a": 8.309, "b": 5.115, "c": 9.743, "beta": 94.91}, "sites": [["Ba", "2m", 0.2551, 0, 0.5988], ["Ba", "2m", 0.2721, 0, 0.1211], ["Sn", "2n", 0.413, 0.5, 0.3677], ["Bi", "1b", 0, 0.5, 0], ["Bi", "2n", 0.0442, 0.5, 0.3361], ["Bi", "2n", 0.3585, 0.5, 0.8658]], "relaxed_in": "r²SCAN+rVV10", "starting_structure": "a calculated one from the Alexandria database"}, "values": {"sites": {"Sn": {"isomer_shift_mm_per_s": 2.22, "quadrupole_splitting_mm_per_s": 1.4, "Vzz_1e21_V_per_m2": -16.4, "asymmetry": 0.42, "Vzz_axis": "along b"}}}, "ground_state": {"method": "r²SCAN+rVV10", "program": "dft", "energy_above_hull_meV_per_atom": 38, "magnetic_order": "none"}, "notes_on_the_results": {"notes": ["By Löwdin's projections, Sn's valence shell holds 1.44 s and 2.75 p electrons, of which the p orbital along the axis of Vzz holds 1.10 electrons, and the two across it 0.83 each on average. These counts move charge from anions to cations, so they compare only between sites with like neighbours, and to about 0.03 electron. In our tests such counts followed large changes of a gradient, but not always those of about 10%. In a few test crystals an s electron was worth about +3.6 mm/s of shift, and a p electron −0.4."]}, "run_times": {"this_property": ["r²SCAN+rVV10 single point with electric field gradients, 2 runs (11 atoms): 16 s (210 k-points) and 26 s (480 k-points) on 16 vCPUs (AMD EPYC).", "r²SCAN+rVV10 single point (11 atoms, 210 k-points): 22 s on 16 vCPUs (AMD EPYC).", "Together these used 17 vCPU-minutes."]}}